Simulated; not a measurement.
{"series": "Permittivity and gap: a (110) superlattice of rutile TiO₂ and ZrO₂, stress-free", "what_changes": "the number of planes of each", "about": "These values are gathered from the members' own records, and the series may have further members that aren't given here. A pair of members is compared in the methods that have both. The methods disagree on it if two put it in opposite orders, each by more than any stated margin, and it's otherwise too close to tell if one is within that margin. Signs are counted likewise. A percentage is null where the mean size is within the margin. Agreement between methods doesn't show that they're right.", "quantities": [{"quantity": "1000 over the mean static permittivity", "methods_and_checks": [{"for": ["TiO₂ alone"], "about": "DFT in VASP at 0 K, in small ordered cells, from structures that the learned potential PET-MAD proposed. Each functional has its own relaxations. A ferroelectric cell's permittivity is that of one frozen domain. So a dopant or strain that makes it more polar can lower it here, and yet raise it at room temperature, by bringing the Curie point nearer. No such permittivity has a check against measurements. Of the checks against measurements that bear on such cells, r²SCAN+rVV10 passed 1 and missed 2, as the members' records say. Undoped rutile TiO₂ is much too soft here. Its permittivity in r²SCAN+rVV10 is about 270 along a and 440 along c, against a measured 90 and 167 at room temperature, and 115 and 251 at 4 K (Samara and Peercy). So it probably turns polar too readily with strain or dopants. In PBEsol even the stress-free crystal distorts, by its vibration at (½, ½, ¼), which the real one doesn't."}, {"for": ["3 and 1", "2 and 1", "1 and 1", "2 and 2", "1 and 3"], "about": "DFT in VASP at 0 K, in small ordered cells, from structures that the learned potential PET-MAD proposed. Each functional has its own relaxations. A ferroelectric cell's permittivity is that of one frozen domain. So a dopant or strain that makes it more polar can lower it here, and yet raise it at room temperature, by bringing the Curie point nearer. No such permittivity has a check against measurements. Of the checks against measurements that bear on such cells, r²SCAN+rVV10 passed 1 and missed 2, as the members' records say. None was of a superlattice. Undoped rutile TiO₂ is much too soft here. Its permittivity in r²SCAN+rVV10 is about 270 along a and 440 along c, against a measured 90 and 167 at room temperature, and 115 and 251 at 4 K (Samara and Peercy). So it probably turns polar too readily with strain or dopants. In PBEsol even the stress-free crystal distorts, by its vibration at (½, ½, ¼), which the real one doesn't."}], "members": [{"member": "TiO₂ alone", "note": "Its own record lists a doubt.", "r²SCAN+rVV10": 3.1, "PBEsol": 2.1, "LDA": 4.1}, {"member": "3 and 1", "note": "By formal charges, its ions' shifts give a polarisation in µC/cm² of 7.7 in r²SCAN+rVV10, 8.3 in PBEsol and 5.8 in the LDA. Its own record lists a doubt.", "r²SCAN+rVV10": 9.6, "PBEsol": 9.8, "LDA": 6.4}, {"member": "2 and 1", "note": "Its own record lists a doubt.", "r²SCAN+rVV10": 14.0, "PBEsol": 13.5, "LDA": 12.2}, {"member": "1 and 1", "note": "By formal charges, its ions' shifts give a polarisation in µC/cm² of 18.5 in r²SCAN+rVV10, 19.1 in PBEsol and 19.6 in the LDA. Its own record lists a doubt.", "r²SCAN+rVV10": 16.4, "PBEsol": 16.2, "LDA": 12.6}, {"member": "2 and 2", "note": "Its own record lists a doubt.", "r²SCAN+rVV10": 19.6, "PBEsol": 17.8, "LDA": 18.7}, {"member": "1 and 3", "note": "By formal charges, its ions' shifts give a polarisation in µC/cm² of 8.5 in r²SCAN+rVV10, 8.9 in PBEsol and 9 in the LDA. Its own record lists a doubt.", "r²SCAN+rVV10": 28.1, "PBEsol": 26.4, "LDA": 27.3}], "agreement": {"margin": 0.4, "all methods": {"on_each_member's_sign": {"agree": 6, "disagree": 0}, "on_each_pair's_order": {"agree": 14, "disagree": 0, "too_close_to_tell": 1}}, "PBEsol against r²SCAN+rVV10": {"on_each_member's_sign": {"agree": 6, "disagree": 0}, "on_each_pair's_order": {"agree": 15, "disagree": 0}, "mean_difference": -0.833, "mean_absolute_difference_as_percent_of_the_mean_size": 5.9, "mean_absolute_difference_in_changes_between_members_as_percent_of_their_mean_size": 9.5}, "LDA against r²SCAN+rVV10": {"on_each_member's_sign": {"agree": 6, "disagree": 0}, "on_each_pair's_order": {"agree": 14, "disagree": 0, "too_close_to_tell": 1}, "mean_difference": -1.58, "mean_absolute_difference_as_percent_of_the_mean_size": 12.7, "mean_absolute_difference_in_changes_between_members_as_percent_of_their_mean_size": 20.4}}}, {"quantity": "the gap, in eV", "methods_and_checks": [{"for": ["TiO₂ alone"], "about": "DFT in VASP at 0 K, in small ordered cells, from structures that the learned potential PET-MAD proposed. Each functional has its own relaxations, but for the hybrids and any G₀W₀, which are on the r²SCAN+rVV10 structures. Of the checks against measurements that bear on such cells, HSE06 passed 1 and missed none, as the members' records say."}, {"for": ["3 and 1", "2 and 1", "1 and 1", "2 and 2", "1 and 3"], "about": "DFT in VASP at 0 K, in small ordered cells, from structures that the learned potential PET-MAD proposed. Each functional has its own relaxations, but for the hybrids and any G₀W₀, which are on the r²SCAN+rVV10 structures. Of the checks against measurements that bear on such cells, HSE06 passed 1 and missed none, as the members' records say. None was of a superlattice."}], "members": [{"member": "TiO₂ alone", "note": "Its own record lists a doubt.", "r²SCAN+rVV10": 2.21, "PBEsol": 1.87, "LDA": 1.84, "HSE06": 3.4, "dielectric-dependent hybrid": 3.0, "G₀W₀": 3.56}, {"member": "3 and 1", "note": "Its own record lists a doubt.", "r²SCAN+rVV10": 2.5, "PBEsol": 2.16, "LDA": 2.01, "HSE06": 3.73, "dielectric-dependent hybrid": 3.56}, {"member": "2 and 1", "note": "Its own record lists a doubt.", "r²SCAN+rVV10": 2.61, "PBEsol": 2.24, "LDA": 2.17, "HSE06": 3.81, "dielectric-dependent hybrid": 3.7}, {"member": "1 and 1", "note": "Its own record lists a doubt.", "r²SCAN+rVV10": 2.76, "PBEsol": 2.39, "LDA": 2.34, "HSE06": 3.97, "dielectric-dependent hybrid": 3.95}, {"member": "2 and 2", "note": "Its own record lists a doubt.", "r²SCAN+rVV10": 2.73, "PBEsol": 2.36, "LDA": 2.31, "HSE06": 3.95, "dielectric-dependent hybrid": 3.95}, {"member": "1 and 3", "note": "Its own record lists a doubt.", "r²SCAN+rVV10": 3.02, "PBEsol": 2.65, "LDA": 2.6, "HSE06": 4.23, "dielectric-dependent hybrid": 4.36}], "agreement": {"margin": 0.02, "all methods": {"on_each_member's_sign": {"agree": 6, "disagree": 0}, "on_each_pair's_order": {"agree": 14, "disagree": 0, "too_close_to_tell": 1}}, "PBEsol against r²SCAN+rVV10": {"on_each_member's_sign": {"agree": 6, "disagree": 0}, "on_each_pair's_order": {"agree": 15, "disagree": 0}, "mean_difference": -0.36, "mean_absolute_difference_as_percent_of_the_mean_size": 13.6, "mean_absolute_difference_in_changes_between_members_as_percent_of_their_mean_size": 4.8}, "LDA against r²SCAN+rVV10": {"on_each_member's_sign": {"agree": 6, "disagree": 0}, "on_each_pair's_order": {"agree": 15, "disagree": 0}, "mean_difference": -0.427, "mean_absolute_difference_as_percent_of_the_mean_size": 16.2, "mean_absolute_difference_in_changes_between_members_as_percent_of_their_mean_size": 13.3}, "HSE06 against r²SCAN+rVV10": {"on_each_member's_sign": {"agree": 6, "disagree": 0}, "on_each_pair's_order": {"agree": 14, "disagree": 0, "too_close_to_tell": 1}, "mean_difference": 1.21, "mean_absolute_difference_as_percent_of_the_mean_size": 45.9, "mean_absolute_difference_in_changes_between_members_as_percent_of_their_mean_size": 5.3}, "dielectric-dependent hybrid against r²SCAN+rVV10": {"on_each_member's_sign": {"agree": 6, "disagree": 0}, "on_each_pair's_order": {"agree": 14, "disagree": 0, "too_close_to_tell": 1}, "mean_difference": 1.12, "mean_absolute_difference_as_percent_of_the_mean_size": 42.3, "mean_absolute_difference_in_changes_between_members_as_percent_of_their_mean_size": 67.3}}}, {"quantity": "1000 over the static permittivity normal to the layers", "methods_and_checks": ["DFT in VASP at 0 K, in small ordered cells, from structures that the learned potential PET-MAD proposed. Each functional has its own relaxations. A ferroelectric cell's permittivity is that of one frozen domain. So a dopant or strain that makes it more polar can lower it here, and yet raise it at room temperature, by bringing the Curie point nearer. No such permittivity has a check against measurements. Of the checks against measurements that bear on such cells, r²SCAN+rVV10 passed 1 and missed 2, as the members' records say. None was of a superlattice. Undoped rutile TiO₂ is much too soft here. Its permittivity in r²SCAN+rVV10 is about 270 along a and 440 along c, against a measured 90 and 167 at room temperature, and 115 and 251 at 4 K (Samara and Peercy). So it probably turns polar too readily with strain or dopants. In PBEsol even the stress-free crystal distorts, by its vibration at (½, ½, ¼), which the real one doesn't."], "members": [{"member": "3 and 1", "note": "By formal charges, its ions' shifts give a polarisation in µC/cm² of 7.7 in r²SCAN+rVV10, 8.3 in PBEsol and 5.8 in the LDA. Its own record lists a doubt.", "r²SCAN+rVV10": 9.3, "PBEsol": 8.5, "LDA": 8.1}, {"member": "2 and 1", "note": "Its own record lists a doubt.", "r²SCAN+rVV10": 13.5, "PBEsol": 12.3, "LDA": 12.2}, {"member": "1 and 1", "note": "By formal charges, its ions' shifts give a polarisation in µC/cm² of 18.5 in r²SCAN+rVV10, 19.1 in PBEsol and 19.6 in the LDA. Its own record lists a doubt.", "r²SCAN+rVV10": 19.2, "PBEsol": 18.5, "LDA": 18.9}, {"member": "2 and 2", "note": "Its own record lists a doubt.", "r²SCAN+rVV10": 19.5, "PBEsol": 17.9, "LDA": 19.3}, {"member": "1 and 3", "note": "By formal charges, its ions' shifts give a polarisation in µC/cm² of 8.5 in r²SCAN+rVV10, 8.9 in PBEsol and 9 in the LDA. Its own record lists a doubt.", "r²SCAN+rVV10": 25.4, "PBEsol": 23.1, "LDA": 25.2}], "agreement": {"margin": 0.4, "all methods": {"on_each_member's_sign": {"agree": 5, "disagree": 0}, "on_each_pair's_order": {"agree": 9, "disagree": 0, "too_close_to_tell": 1}}, "PBEsol against r²SCAN+rVV10": {"on_each_member's_sign": {"agree": 5, "disagree": 0}, "on_each_pair's_order": {"agree": 9, "disagree": 0, "too_close_to_tell": 1}, "mean_difference": -1.32, "mean_absolute_difference_as_percent_of_the_mean_size": 7.6, "mean_absolute_difference_in_changes_between_members_as_percent_of_their_mean_size": 10.5}, "LDA against r²SCAN+rVV10": {"on_each_member's_sign": {"agree": 5, "disagree": 0}, "on_each_pair's_order": {"agree": 9, "disagree": 0, "too_close_to_tell": 1}, "mean_difference": -0.64, "mean_absolute_difference_as_percent_of_the_mean_size": 3.7, "mean_absolute_difference_in_changes_between_members_as_percent_of_their_mean_size": 8.4}}}, {"quantity": "the permittivity between fields of ±1 MV/cm normal to the layers", "methods_and_checks": ["DFT in VASP at 0 K, in small ordered cells, from structures that the learned potential PET-MAD proposed. Each functional has its own relaxations. Of the checks against measurements that bear on such cells, r²SCAN+rVV10 passed none and missed 1, as the members' records say. None was of a superlattice."], "members": [{"member": "3 and 1", "note": "Its own record lists a doubt.", "r²SCAN+rVV10": 100.0, "PBEsol": 111.0, "LDA": 113.0}, {"member": "2 and 1", "note": "Its own record lists a doubt.", "r²SCAN+rVV10": 72.9, "PBEsol": 80.5, "LDA": 79.4}, {"member": "1 and 1", "note": "Its own record lists a doubt.", "r²SCAN+rVV10": 51.7, "PBEsol": 53.7, "LDA": 52.4}, {"member": "2 and 2", "note": "Its own record lists a doubt.", "r²SCAN+rVV10": 50.5, "PBEsol": 55.7, "LDA": 50.6}, {"member": "1 and 3", "note": "Its own record lists a doubt.", "r²SCAN+rVV10": 39.0, "PBEsol": 42.9, "LDA": 39.6}], "agreement": {"margin": 3.0, "all methods": {"on_each_member's_sign": {"agree": 5, "disagree": 0}, "on_each_pair's_order": {"agree": 9, "disagree": 0, "too_close_to_tell": 1}}, "PBEsol against r²SCAN+rVV10": {"on_each_member's_sign": {"agree": 5, "disagree": 0}, "on_each_pair's_order": {"agree": 9, "disagree": 0, "too_close_to_tell": 1}, "mean_difference": 5.94, "mean_absolute_difference_as_percent_of_the_mean_size": 9.5, "mean_absolute_difference_in_changes_between_members_as_percent_of_their_mean_size": 15.0}, "LDA against r²SCAN+rVV10": {"on_each_member's_sign": {"agree": 5, "disagree": 0}, "on_each_pair's_order": {"agree": 9, "disagree": 0, "too_close_to_tell": 1}, "mean_difference": 4.18, "mean_absolute_difference_as_percent_of_the_mean_size": 6.7, "mean_absolute_difference_in_changes_between_members_as_percent_of_their_mean_size": 22.0}}}]}